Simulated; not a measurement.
{"formula": "SrRu2O6", "space_group": "P-31m", "property": "electric field gradients and quadrupole couplings", "method": {"name": "r²SCAN", "program": "dft", "known_error": "In our tests on 74 crystals, none a known magnet or with a U, 83 quadrupole couplings lay typically 10% from the measured ones, but small ones can be far off, and in four salts with nearly degenerate d orbitals Fe's Mössbauer splittings were mostly 1.6 to 3 times too large."}, "notes": ["The gradients are for atoms at rest. Vzz is the tensor's principal value of largest size. A coupling is the size of eQVzz/h, for the isotope's tabulated quadrupole moment Q (Stone, IAEA, INDC(NDS)-0833, 2021).", "The gradients are those of the magnetic state, whose order, uneven filling of the orbitals or slight distortion can give a site a gradient or an asymmetry that the structure's symmetry forbids. Where it makes a site's atoms differ, the largest is given. An NQR line leaves out the hyperfine field of that order, which would split it.", "The remaining notes are on the crystal's structure and ground state.", "r²SCAN can choose the wrong magnetic order, or give one to a crystal that really has none."], "caution": "Some of these results are doubtful; see the notes after them.", "values": {"sites": {"Sr": {"Vzz_1e21_V_per_m2": -2.58, "asymmetry": 0.0, "isotope": "87Sr", "quadrupole_coupling_size_MHz": 19.0, "highest_NQR_line_MHz": 3.17}, "Ru": {"Vzz_1e21_V_per_m2": 4.98, "asymmetry": 0.0, "isotope": "101Ru", "quadrupole_coupling_size_MHz": 55.4, "highest_NQR_line_MHz": 16.6}, "O": {"Vzz_1e21_V_per_m2": -4.11, "asymmetry": 0.93, "Vzz_axis": "at 86° to its shortest bond (to Ru)", "isotope": "17O", "quadrupole_coupling_size_MHz": 2.54, "highest_NQR_line_MHz": 0.68}}}, "structure": {"cell": {"a": 5.216, "c": 5.254}, "sites": [["Sr", "1a", 0, 0, 0], ["Ru", "2d", "1/3", "2/3", 0.5], ["O", "6k", 0.379, 0, 0.2998]], "relaxed_in": "r²SCAN", "starting_structure": "a calculated one from the Materials Project"}, "ground_state": {"method": "r²SCAN", "program": "dft", "energy_above_hull_meV_per_atom": 0, "magnetic_order": "antiferromagnetic"}, "notes_on_the_results": {"notes": ["By Löwdin's projections, O's p orbital along the axis of Vzz holds 1.69 electrons, and the two across it 1.59 each on average. These counts move charge from anions to cations, so they compare only between sites with like neighbours, and to about 0.03 electron. So small an imbalance says little about the gradient.", "Where the asymmetry is near 1, Vzz's sign and axis say little.", "The remaining notes are on the crystal's structure and ground state.", "Without a U, the gap in r²SCAN of a compound with moments on an open d shell can be several times too narrow.", "The ground state leaves out spin–orbit coupling, which is strong on Ru, and can change or remove the moments, and with them the order and any gap."]}, "run_times": {"this_property": ["r²SCAN single point with electric field gradients (18 atoms, 196 k-points, spin-polarised): 13 s on 16 vCPUs (Intel Xeon).", "r²SCAN single point (18 atoms, 196 k-points, spin-polarised): 6 s on 16 vCPUs (AMD EPYC).", "Together these used 5.1 vCPU-minutes."]}}